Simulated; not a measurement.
{"formula": "Zn3Se2S", "space_group": "Cc", "property": "point defect", "of": {"defect": "Li on Zn's site", "site": ["Zn", "4a", 0, 0.0775, 0]}, "method": {"name": "HSE06 supercell at one k-point, with the atoms held where r²SCAN left them after a search in PBEsol, and corrected for its size", "program": "VASP 6.6.1, with our DFT code for the band gap and the permittivities, and pydefect 0.10.1 for the correction"}, "notes": ["Charges from +1 to −1 were calculated, in a supercell of 48 atoms whose images lie 10.4 Å apart. There, at one mean-value k-point, away from Γ, VASP relaxed twelve defect structures with PBEsol, and then, with r²SCAN, the best at each charge that the defect held. A relaxation stops, often at its first step in the second functional, once it is predicted to gain under 4 meV more in the first or 8 meV in the second, and that gain is counted. One that runs out of steps may have up to 50 meV left. The size correction (after Kumagai and Oba) uses a static permittivity of 9.2. Of three sites it is on the one that is lowest at a charge of −1, by 0.07 and 0.09 eV in PBEsol. Its other charges were started only there, and on another site its levels may differ.", "Only the nearest neighbours are listed, so longer bonds may be left out.", "The remaining notes are on the crystal's structure and ground state.", "The gap in r²SCAN is typically 20 to 30% too narrow, by our tests."], "caution": "Some of these results are doubtful; see the notes after them.", "values": {"host_band_gap_eV": 2.67, "stable_charges": [0, -1], "transition_levels": [{"charges": "0/-1", "above_valence_band_eV": 0.09, "below_conduction_band_eV": 2.59, "kind": "shallow acceptor"}]}, "structure": {"cell": {"a": 6.825, "b": 11.823, "c": 6.822, "beta": 109.44}, "sites": [["Zn", "4a", 0, 0.0775, 0], ["Zn", "4a", 0.0034, 0.2432, 0.513], ["Zn", "4a", 0.0186, 0.4165, 0.0135], ["Se", "4a", 0.3817, 0.084, 0.1335], ["Se", "4a", 0.3826, 0.2521, 0.6334], ["S", "4a", 0.3823, 0.4187, 0.1342]], "relaxed_in": "r²SCAN", "starting_structure": "a calculated one from the Alexandria database"}, "ground_state": {"method": "r²SCAN", "program": "our DFT code", "energy_above_hull_meV_per_atom": 5, "magnetic_order": "none"}, "notes_on_the_results": {"notes": ["VASP then ran HSE06 on two of the defect's structures and on the perfect cell, with the atoms held. Those are the states that were stable in r²SCAN or might become so, and the hybrid hasn't tested any other charge. The valence-band top is the perfect cell's highest level, moved by r²SCAN's step from its k-point to the true top, and the gap of 2.7 eV is HSE06's by our DFT code.", "As the Fermi level rises through the gap, the defect's charge goes from 0 to −1. (0/−1) is shallow: no deeper state of its hole was found, and a hydrogen-like model with a calculated band mass of 0.54 free-electron masses binds it by roughly 0.086 eV. No positive state was found to be stable in the gap.", "Counting from the valence-band top, the study from r²SCAN's energies, in the same gap, has (0/−1) shallow, about 0.086 eV from the valence-band top by a hydrogen-like model.", "At a charge of −1, it has 2 S at 2.38 Å and 2 Se at 2.49 Å, where Zn had 2 S at 2.35 Å and 2 Se at 2.46 Å.", "In HSE06 some of the charge is in a band at a charge of 0, so that state is left out.", "These further numbers aren't settled. A state at a charge of 0 isn't counted, since some of the charge is in a band. If it is counted, then by HSE06's own states, at 0 and −1, (0/−1) lies 0.28 eV above the valence-band top. The energy of so spread a hole depends on the cell. At its one k-point, the perfect crystal's highest filled level lies 0.09 eV below the valence-band top, and the hole gains up to 0.13 eV by exchange with itself.", "A shallow level's depth isn't the hybrid's own, since the model takes its mass and permittivity from the study in r²SCAN. HSE06 often makes so wide a gap too narrow, by a few tenths of an eV or, in the widest, by over 2 eV, so levels may lie further from one edge or both than is given, and one just inside the true gap may be missed."], "on_the_method": {"known_error": "Only two deep acceptors' levels were checked, which were 0.06 and 0.13 eV deeper than measured."}}, "run_times": {"this_property": ["Our DFT code, r²SCAN single point (12 atoms, 36 k-points): 8 s on 4 vCPUs (AMD EPYC 9R45).", "Our DFT code, HSE06 single point with band energies (12 atoms, 36 k-points, bands at 1 k-point): 87 s on 16 vCPUs (AMD EPYC).", "Our DFT code, r²SCAN single point with band energies (12 atoms, 80 k-points, bands at 4 k-points): 19 s on 4 vCPUs (Intel Xeon).", "Our DFT code, r²SCAN DFPT Γ-point phonons, permittivity and Born charges with their ground state (12 atoms, 4×4×4 k-mesh, 6×6×6 k-mesh for the density and further k-points of its own for the field's response): 2.6 min on 16 vCPUs (AMD EPYC).", "pydefect, finite-size charge corrections, 12 runs: 2 s each on 4 vCPUs, summing to 24 s.", "Its runs, timed or not, include those on the perfect crystal, and the semilocal search for the defect's structures."]}}